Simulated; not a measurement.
{"formula": "IrSeI", "space_group": "C2/m", "property": "relaxed structure and formation energy", "method": {"name": "r²SCAN+rVV10", "program": "our DFT code", "known_error": "On layered crystals in our tests, it missed measured formation enthalpies by 0.08 eV per atom and volumes by 1.9% on average. Its competing phases and elements may have used any of our builds. Put on one zero, their energies agreed within 0.13 meV per atom in nine of ten, but about one magnetic run in fifty ended in another state."}, "notes": ["The values with spin–orbit coupling rest on a further run, with no atom moved. All the others leave it out. In our tests on six compounds, our DFT code and VASP differed by 0.01 eV per atom on average in the coupling's effect on the formation energy.", "The hull is built from a list of measured and predicted phases of these elements, in the same method. Most of those were relaxed by a learned potential and then loosely by DFT, which in a few left the potential's cell as it was.", "In our tests the cohesive energies of 22 transition metals missed by 0.4 eV per atom on average, and a compound carries its elements' errors in proportion.", "The formation energy is relative to fcc Ir, trigonal Se and solid I₂.", "Our list of phases has no other structure of this formula, so none was compared."], "caution": "Some of these results are doubtful; see the notes after them.", "structure": {"cell": {"a": 13.936, "b": 3.766, "c": 6.703, "beta": 120.42}, "sites": [["Ir", "4i", 0.2486, 0, 0.2324], ["Se", "4i", 0.3533, 0, 0.029], ["I", "4i", 0.1246, 0, 0.4454]], "relaxed_in": "r²SCAN+rVV10", "before_relaxation": {"source": "a guess, made by putting other elements into a structure that a learned potential had relaxed, and scaling its cell", "space_group": "C2/m", "cell": {"a": 14.514, "b": 3.883, "c": 6.955, "beta": 116.67}, "sites": [["Ir", "4i", 0.2495, 0, 0.2406], ["Se", "4i", 0.3495, 0, 0.0137], ["I", "4i", 0.1389, 0, 0.4736]]}}, "values": {"formation_energy_eV_per_atom": -0.23, "energy_above_hull_meV_per_atom": 65, "cohesive_energy_eV_per_atom": 4.15, "band_gap_eV": 0.95, "gap_is_direct": false, "least_direct_gap_eV": 1.01, "density_g_per_cm3": 8.72, "volume_Å3_per_atom": 25.28, "magnetic_order": "none", "formation_energy_with_spin_orbit_eV_per_atom": -0.208, "band_gap_with_spin_orbit_eV": 0.88, "least_direct_gap_with_spin_orbit_eV": 0.94, "dimensions_of_bonding": 2, "is_polar": false, "nearest_neighbours_Å": {"Ir–Se": 2.45, "Ir–I": 2.73}, "neighbours": {"Ir": "3 Se (1 at 2.45 and 2 at 2.47 Å) and 3 I (2 at 2.73 and 1 at 2.74 Å) [IrSe₃I₃ octahedron, angles 84 to 99°]", "Se": "3 Ir (1 at 2.45 and 2 at 2.47 Å)", "I": "3 Ir (2 at 2.73 and 1 at 2.74 Å)"}, "shortest_distances_of_other_pairs_Å": {"Ir–Ir": 3.66}, "lowest_mixture_of_other_formulas": [{"formula": "IrSe2", "space_group": "Pnma", "share_of_atoms": 0.5, "formation_energy_eV_per_atom": -0.414, "structure_is_from": "the Materials Project"}, {"formula": "IrI3", "space_group": "C2/m", "share_of_atoms": 0.444, "formation_energy_eV_per_atom": -0.197, "structure_is_from": "the Materials Project"}, {"formula": "Ir", "share_of_atoms": 0.056}], "energy_above_that_mixture_meV_per_atom": 65}, "notes_on_the_results": {"notes": ["DFT reaches this structure both by itself and after a learned potential has taken the relaxation's first steps. No distortion of lower symmetry was looked for, except any that an order of spins or orbitals brings, so the crystal may be unstable against one.", "Through its 3 Se and 3 I, Ir shares edges with 6 Ir.", "The strongest bonds, judged by their lengths, form layers, and the shortest contact between those is Se–I at 3.87 Å.", "No moments survive from a start with parallel spins.", "The band gap is indirect, from a point near k = (1, 0, −0.4) to the zone-boundary point k = (1, 0, −0.5). At their nearest, the two edges' k-points lie 0.11 Å⁻¹ apart. The least direct gap lies at a point near k = (0.94, 0, −0.53). Here k is in the reciprocal axes of the conventional cell.", "In our tests on compounds of Rh, Ir, Pd, Pt or Au with oxygen or a halogen, so narrow a gap in r²SCAN+rVV10 was typically 45 to 65% narrower than HSE06's, which may itself be too wide."]}, "run_times": {"relaxation_and_ground_state": ["The learned potential PET-MAD, first guess at the structure, which DFT may not use (6 atoms): 17 s on 4 vCPUs (AMD EPYC).", "Our DFT code, r²SCAN+rVV10 single point, 3 runs (6 atoms): from 10 s (48 k-points, spin-polarised) to 15 s (48 k-points) on 4 vCPUs (Intel Xeon), summing to 36 s.", "Our DFT code, r²SCAN+rVV10 relaxation, 5 runs (6 atoms): from 7 s (48 k-points, 2 steps) to 35 s (60 k-points, 9 steps) on 4 vCPUs (Intel Xeon), summing to 86 s.", "Our DFT code, r²SCAN+rVV10 relaxation (6 atoms, 240 k-points, 5 steps): 9 s on 16 vCPUs (Intel Xeon).", "Our DFT code, r²SCAN+rVV10 single point with band energies, 4 runs (6 atoms, 60 k-points): from 9 s (bands at 11 k-points) to 17 s (bands at 114 k-points) on 4 vCPUs (Intel Xeon), summing to 47 s.", "Our DFT code, r²SCAN+rVV10+SOC single point with band energies (6 atoms, 48 k-points, bands at 14 k-points): 7 s on 16 vCPUs (Intel Xeon).", "Together these used 17 vCPU-minutes."]}}